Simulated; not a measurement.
{"formula": "Mg8PdZn2", "space_group": "C2/m", "property": "Bader charges", "method": {"name": "r²SCAN, with Bader's analysis of the density", "program": "our DFT code", "known_error": "In our tests on over 100 crystals, our DFT code's and VASP's mean charges of an element differed by 0.01 e in the median, and by about 0.3 e at most, in perchlorates, where our DFT code's match a calculation with all the electrons."}, "notes": ["A Bader charge is not an oxidation state: in a salt it's usually smaller, and in an alloy it also counts how the atoms share the space.", "Our own script averages the atoms' charges, and gives any maximum of the density on a bond between two like atoms of a non-metal or metalloid to those atoms.", "Electrons between the atoms, as in an electride, count as an atom's unless the density has a maximum there."], "values": {"mean_charges_e": {"Mg": 1.38, "Pd": -4.39, "Zn": -3.32}, "mean_basin_volumes_Å3": {"Mg": 8.3, "Pd": 54.2, "Zn": 46.4}}, "structure": {"cell": {"a": 15.182, "b": 4.582, "c": 6.711, "beta": 114}, "sites": [["Mg", "4i", 0.1032, 0, 0.436], ["Mg", "4i", 0.164, 0, 0.9274], ["Mg", "4i", 0.3169, 0, 0.7462], ["Mg", "4i", 0.4784, 0, 0.2213], ["Pd", "2a", 0, 0, 0], ["Zn", "4i", 0.3173, 0, 0.3283]], "relaxed_in": "r²SCAN", "starting_structure": "a calculated one from the Alexandria database"}, "ground_state": {"method": "r²SCAN", "program": "our DFT code", "energy_above_hull_meV_per_atom": 31, "magnetic_order": "none"}, "run_times": {"this_property": ["Our DFT code, r²SCAN single point with Bader charges (11 atoms, 432 k-points): 15 s on 16 vCPUs (AMD EPYC)."]}}